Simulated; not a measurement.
{"formula": "Ga(IO3)3", "space_group": "P6_3", "property": "surface energy and band edges", "of": {"face": "(1 0 -1 0)", "termination": "O, with O at 0.62 Å, I at 0.82 Å and O at 2.37 Å beneath it as cut"}, "method": {"name": "r²SCAN on a slab, with HSE06 for the band edges that are marked so", "program": "dft", "known_error": "In our tests on ten faces, ionisation energies were on average 0.4 eV off in HSE06 and 0.8 in r²SCAN, and up to 1.1 and 1.7 too low (MgO), and seven faces' affinities 0.3 and 0.4 eV off on average, and up to 0.9 and 1.2; the surface energy is untested."}, "notes": ["The band edges are the crystal's own, and leave out the face's states in the gap.", "The cut isn't flat, but goes round some atoms.", "The cut breaks 4.1 Ga–O (1.98 Å) bonds per nm², for the two new faces together.", "The slab is bare and stoichiometric. A learned potential (PET-OMat) chose its cut and starting positions, from which r²SCAN relaxed it, with its middle held. A reconstruction may have been missed.", "The values leave out spin–orbit coupling.", "The remaining notes are on the crystal's structure and ground state.", "The gap in r²SCAN is typically 20 to 30% too narrow, by our tests."], "caution": "Some of these results are doubtful; see the notes after them.", "values": {"surface_energy_J_per_m2": 0.45, "ionisation_energy_eV": 8.57, "electron_affinity_eV": 4.61, "ionisation_energy_hse06_eV": 9.3, "electron_affinity_hse06_eV": 4.4, "gap_at_face_eV": 3.23, "filled_surface_states_above_valence_top_eV": 0.73, "tensile_surface_stress_averaged_over_directions_N_per_m": 0.0, "outer_atoms_move_out_from_slab_middle_A": {"O": 0.31}}, "structure": {"cell": {"a": 9.128, "c": 5.308}, "sites": [["Ga", "2b", "1/3", "2/3", 0], ["I", "6c", 0.0226, 0.3364, 0.642], ["O", "6c", 0.0482, 0.2207, 0.8928], ["O", "6c", 0.127, 0.5498, 0.7894], ["O", "6c", 0.1915, 0.7128, 0.2283]], "relaxed_in": "r²SCAN", "starting_structure": "a measured one from the Crystallography Open Database", "slab": {"atoms": 78, "thickness_A": 23.7, "surface_cell": {"a": 5.31, "b": 9.13, "gamma": 90.0}}}, "ground_state": {"method": "r²SCAN", "program": "dft", "energy_above_hull_meV_per_atom": 0, "magnetic_order": "none"}, "notes_on_the_results": {"notes": ["Relaxing moves O atoms by up to 2.0 Å, so the values are of a face that has rearranged, and may no longer end as it was cut."]}, "run_times": {"this_property": ["The learned potential PET-OMat, first guess at the structure, which DFT may not use (26 atoms): 10 s on 4 vCPUs (Intel Xeon).", "The learned potential PET-OMat, screening and relaxations of candidate slabs, 5 runs: from 3.1 min (at most 128 atoms, 1 face) to 11 min (at most 128 atoms, 10 faces) on 16 vCPUs, summing to 27 min.", "r²SCAN relaxation in a fixed cell (52 atoms, 8 k-points, cell with vacuum, 11 steps): 4.2 min on 4 vCPUs (Intel Xeon Platinum 8488C).", "r²SCAN relaxation in a fixed cell, 3 runs (78 atoms, cell with vacuum): from 2.1 min (4 k-points, 13 steps) to 3.4 min (8 k-points, 11 steps) on 16 vCPUs (AMD EPYC), summing to 8.9 min.", "r²SCAN single point, 2 runs (cell with vacuum): 30 s (52 atoms, 12 k-points) and 72 s (78 atoms, 8 k-points) on 16 vCPUs (AMD EPYC).", "r²SCAN single point, 3 runs (26 atoms): from 23 s (48 k-points) to 6.0 min (540 k-points) on 4 vCPUs, summing to 7.0 min.", "r²SCAN single point (78 atoms, 36 k-points, cell with vacuum): 8 s on one H100 GPU.", "r²SCAN relaxation in a fixed cell, 4 runs (cell with vacuum): from 53 s (78 atoms, 8 k-points, 6 steps) to 12 min (130 atoms, 16 k-points, 12 steps) on 16 vCPUs (AMD EPYC), summing to 18 min.", "r²SCAN single point, 14 runs: from 12 s (78 atoms, 3 k-points, cell with vacuum) to 9.6 min (130 atoms, 36 k-points, cell with vacuum) on 16 vCPUs (AMD EPYC), summing to 35 min.", "r²SCAN single point, 2 runs (26 atoms): 22 s (45 k-points) and 35 s (36 k-points) on 4 vCPUs (AMD EPYC).", "r²SCAN single point with band energies, 3 runs (cell with vacuum): from 97 s (78 atoms, 12 k-points, bands at 18 k-points) to 12 min (130 atoms, 36 k-points, bands at 14 k-points) on 16 vCPUs (AMD EPYC), summing to 18 min.", "r²SCAN single point with band energies, 2 runs (26 atoms, bands at 1 k-point): 14 s (16 k-points) and 21 s (36 k-points) on 4 vCPUs (AMD EPYC).", "HSE06 single point with band energies (26 atoms, 16 k-points, bands at 2 k-points): 48 s on 16 vCPUs (AMD EPYC).", "HSE06 single point, 3 runs (cell with vacuum): from 75 s (52 atoms, 6 k-points) to 8.9 min (78 atoms, 6 k-points) on 16 vCPUs (AMD EPYC), summing to 12 min.", "Together these used 33 vCPU-hours and 8 s of an H100.", "These runs were for 6 cuts of its faces together."]}}